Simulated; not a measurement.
{"formula": "HgZn2Se3", "space_group": "Cc", "property": "point defect", "of": {"defect": "Zn vacancy", "site": ["Zn", "4a", 0.0034, 0.2545, 0.5056]}, "method": {"name": "HSE06 supercell at one k-point, with the atoms held where r²SCAN+rVV10 left them after a search in PBEsol, and corrected for its size", "program": "VASP 6.6.1, with our DFT code for the band gap and the permittivities, and pydefect 0.10.1 for the correction", "known_error": "This sort of defect wasn't checked systematically, but donors' levels deeper than 0.1 eV were 0.3 eV from measured ones on average, and anion vacancies' 0.5 eV."}, "notes": ["Charges from +2 to −2 were calculated, in a supercell of 48 atoms whose images lie 10.8 Å apart. There, at one mean-value k-point, away from Γ, VASP relaxed 33 defect structures with PBEsol, and then, with r²SCAN+rVV10, the best at each charge that the defect held. A relaxation stops, often at its first step in the second functional, once it is predicted to gain under 4 meV more in the first or 8 meV in the second, and that gain is counted. One that runs out of steps may have up to 50 meV left. The size correction (after Kumagai and Oba) uses a static permittivity of 12.6 to 13.4 by axis. Of two sites it is on the one that is lowest at a charge of −2, by 0.03 eV in PBEsol. Its other charges were started only there, and on another site its levels may differ.", "The remaining notes are on the crystal's structure and ground state.", "Without spin–orbit coupling, a narrow gap in r²SCAN+rVV10 of a compound of Sb, Te, Hg or Tl can be too wide as well as too narrow.", "With spin–orbit coupling a gap in r²SCAN+rVV10 is usually too narrow, so it needn't be nearer the real one than the gap without."], "caution": "Some of these results are doubtful; see the notes after them.", "values": {"host_band_gap_eV": 1.44, "stable_charges": [2, 0, -2], "transition_levels": [{"charges": "+2/0", "above_valence_band_eV": 0.27, "below_conduction_band_eV": 1.17}, {"charges": "0/-2", "above_valence_band_eV": 0.52, "below_conduction_band_eV": 0.92}]}, "structure": {"cell": {"a": 7.094, "b": 12.335, "c": 7.073, "beta": 109.09}, "sites": [["Hg", "4a", 0, 0.0873, 0], ["Zn", "4a", 0.0025, 0.417, 0.0037], ["Zn", "4a", 0.0034, 0.2545, 0.5056], ["Se", "4a", 0.1055, 0.4184, 0.3698], ["Se", "4a", 0.1379, 0.2629, 0.8726], ["Se", "4a", 0.1405, 0.0947, 0.3961]], "relaxed_in": "r²SCAN+rVV10", "starting_structure": "a calculated one from the Alexandria database"}, "ground_state": {"method": "r²SCAN+rVV10", "program": "our DFT code", "energy_above_hull_meV_per_atom": 15, "magnetic_order": "none"}, "notes_on_the_results": {"notes": ["VASP then ran HSE06 on four of the defect's structures and on the perfect cell, with the atoms held. Those are the states that were stable in r²SCAN or might become so, and the hybrid hasn't tested any other charge. The valence-band top is the perfect cell's highest level, moved by r²SCAN's step from its k-point to the true top, and the gap of 1.4 eV is HSE06's by our DFT code. These values leave out spin–orbit coupling, which narrows the ground state's gap by 0.11 eV.", "As the Fermi level rises through the gap, the defect's charge goes from +2 to 0, then −2. (+2/0) lies 0.27 eV above the valence-band top and 1.17 eV below the conduction-band bottom. It takes more than one electron at once (negative U), and there the charge +1 lies 0.86 eV higher. (0/−2) lies 0.52 eV above the valence-band top and 0.92 eV below the conduction-band bottom. It takes more than one electron at once (negative U), and there the charge −1 lies 0.37 eV higher by a hydrogen-like estimate.", "Counting from the valence-band top, the study from r²SCAN+rVV10's energies, in the same gap, has (+2/0) at 0.12 eV; (0/−2) at 0.40 eV.", "At a charge of −2, its 4 nearest Se (at first 2.43 to 2.46 Å away) move by 0.1 to 0.3 Å inwards. At a charge of 0, one Se atom nearby moves 1.2 Å towards the site, and then has 1 Se at 2.43 Å and 2 Hg at 2.69 to 2.72 Å. At a charge of +2, one Se atom nearby moves 2.9 Å, into the empty site, and then has 3 Se at 2.48 to 2.67 Å.", "At a charge of 0 or above, the vacancy's holes can bond the anions around it in many ways. So further starting structures brought those anions together, or moved one towards the empty site. The most promising new structures, if any, were also relaxed in r²SCAN+rVV10, and count where it finds them clearly lower. A still lower one isn't ruled out. That near the valence-band top, and at so high a charge, (+2/0) may not lie in the gap at all, given the error of the correction for the cell's size.", "At a charge of +2 it has in effect become Se on Zn's site beside a vacancy of Se. No barrier to that change was calculated, so a plain vacancy may persist, with other levels. Only the nearest neighbours are listed, so longer bonds may be left out."]}, "run_times": {"this_property": ["Our DFT code, r²SCAN single point, 2 runs (12 atoms): 14 s (36 k-points) and 34 s (135 k-points) on 4 vCPUs (AMD EPYC).", "Our DFT code, r²SCAN single point with band energies (12 atoms, 100 k-points, bands at 150 k-points): 22 s on 16 vCPUs (AMD EPYC).", "Our DFT code, r²SCAN single point with band energies, 2 runs (12 atoms): 22 s (4×4×4 k-mesh, bands at 4 k-points) and 26 s (100 k-points, bands at 5 k-points) on 4 vCPUs (AMD EPYC).", "Our DFT code, HSE06 single point (12 atoms, 4×4×4 k-mesh): 2.6 min on 16 vCPUs (AMD EPYC).", "Our DFT code, r²SCAN DFPT Γ-point phonons, permittivity and Born charges with their ground state (12 atoms, 100 k-points, further k-points of its own for the field's response): 3.1 min on 16 vCPUs (AMD EPYC).", "pydefect, finite-size charge corrections, 26 runs: 2 to 3 s each on 4 vCPUs, summing to 53 s.", "Its runs, timed or not, include those on the perfect crystal, and the semilocal search for the defect's structures."]}}